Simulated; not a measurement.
{"formula": "Ca2MnTaO6", "space_group": "P-1", "property": "phonon spectrum", "method": {"name": "harmonic phonons by finite displacements in r²SCAN+U", "program": "Our DFT code for the forces and phonopy 4.13 for the interpolation, with our own scripts for the force constants and sums", "known_error": "In our tests of r²SCAN, 11 of 136 crystals with a measured structure had an imaginary mode, and in 7 crystals whose lowest mode was at 20i to 73i cm⁻¹, VASP's lay within 9 cm⁻¹ of it."}, "notes": ["The force constants are from frozen waves at 8 distinct wavevectors, on a superlattice that is at least 10 Å across.", "The LO–TO splitting is from Born charges and ε∞ found by perturbation theory in our DFT code with PBEsol+U, on the crystal as relaxed in PBEsol+U, with a U of 3.9 eV on Mn, so the longitudinal modes and the highest frequency are less sure than the rest.", "The zone's boundary is listed only where a wave doubles the cell.", "The dispersion's lines are in the reciprocal axes of the conventional cell, and run from Γ up to the wave that doubles the primitive cell. A point with * is interpolated, which is least sure for the lowest branches, and can make a real mode imaginary. At ζ = 0 the longitudinal modes have their shift for that direction.", "A negative frequency is an imaginary one.", "Wavevectors q are in the reciprocal axes of the conventional cell.", "The values leave out spin–orbit coupling.", "The remaining notes are on the crystal's structure and ground state.", "In our tests on oxides, the gap in r²SCAN with a U missed measured ones by 0.5 eV on average, and was about as often too wide as too narrow.", "r²SCAN+U can choose the wrong magnetic order, or give one to a crystal that really has none."], "caution": "Some of these results are doubtful; see the notes after them.", "structure": {"cell": {"a": 5.353, "b": 5.389, "c": 5.55, "alpha": 118.53, "beta": 118.52, "gamma": 90.16}, "sites": [["Ca", "2i", 0.2661, 0.7628, 0.5287], ["Mn", "1a", 0, 0, 0], ["Ta", "1e", 0.5, 0.5, 0], ["O", "2i", 0.1503, 0.2376, 0.8934], ["O", "2i", 0.2997, 0.8091, 0.0065], ["O", "2i", 0.3189, 0.3214, 0.5299]], "relaxed_in": "r²SCAN+U (U = 1.7 eV on Mn)", "starting_structure": "a calculated one from the Alexandria database"}, "values": {"has_imaginary_modes": true, "most_imaginary_frequency_cm-1": -111, "most_imaginary_at": "q = (1/2, 1/2, 1/2)", "highest_frequency_cm-1": 840, "optical_frequencies_at_gamma_cm-1": [100, 122, 127, 182, 199, 208, 221, 223, 226, 228, 250, 255, 276, 291, 307, 327, 382, 405, 424, 428, 466, 538, 554, 562, 607, 627, 836], "frequencies_at_zone_boundary_cm-1": {"q = (1/2, 1/2, 1/2)": [-111, 80, 92, 129, 138, 151, 178, 181, 201, 210, 216, 252, 256, 266, 282, 320, 323, 327, 355, 391, 395, 452, 473, 481, 529, 572, 600, 617, 741, 819], "q = (1/2, 0, 0)": [40, 101, 124, 135, 143, 146, 156, 180, 189, 210, 219, 238, 241, 263, 285, 287, 321, 355, 357, 376, 405, 413, 453, 495, 503, 542, 612, 635, 771, 836], "q = (0, 1/2, 0)": [50, 107, 116, 135, 141, 168, 185, 192, 197, 216, 221, 244, 264, 275, 290, 297, 325, 332, 368, 395, 406, 426, 437, 466, 476, 554, 610, 645, 773, 832], "q = (1/2, 0, 1/2)": [50, 66, 91, 121, 160, 177, 199, 204, 206, 219, 233, 235, 240, 268, 282, 302, 321, 324, 342, 365, 394, 429, 454, 474, 506, 570, 598, 643, 767, 834], "q = (0, 1/2, 1/2)": [65, 95, 103, 122, 127, 139, 155, 192, 194, 213, 223, 235, 243, 271, 278, 299, 307, 320, 351, 387, 391, 424, 469, 499, 503, 557, 596, 638, 773, 836], "q = (1/2, 1/2, 0)": [78, 85, 122, 139, 143, 149, 169, 174, 188, 213, 247, 249, 257, 275, 280, 304, 311, 349, 356, 376, 381, 434, 465, 489, 551, 557, 570, 609, 769, 814], "q = (0, 0, 1/2)": [85, 92, 136, 154, 156, 161, 168, 177, 180, 188, 209, 240, 266, 269, 286, 293, 334, 357, 362, 383, 384, 411, 460, 485, 547, 554, 579, 619, 728, 825]}, "dispersion_cm-1": {"(ζ, 0, 0)": {"ζ = 0": [0, 0, 0, 100, 122, 129, 183, 199, 208, 221, 225, 228, 238, 252, 268, 278, 307, 325, 362, 382, 424, 428, 466, 467, 538, 555, 594, 607, 752, 836], "ζ = 1/4*": [32, 71, 114, 116, 131, 152, 159, 179, 192, 200, 214, 247, 251, 263, 276, 278, 307, 334, 363, 380, 418, 426, 451, 491, 509, 550, 606, 622, 760, 838], "ζ = 1/2": [40, 101, 124, 135, 143, 146, 156, 180, 189, 210, 219, 238, 241, 263, 285, 287, 321, 355, 357, 376, 405, 413, 453, 495, 503, 542, 612, 635, 771, 836]}, "(0, ζ, 0)": {"ζ = 0": [0, 0, 0, 100, 122, 149, 186, 199, 208, 222, 225, 228, 232, 253, 275, 290, 307, 327, 376, 403, 423, 424, 428, 466, 538, 554, 598, 607, 751, 836], "ζ = 1/4*": [54, 71, 104, 109, 141, 163, 175, 189, 194, 201, 235, 241, 254, 264, 287, 298, 306, 323, 376, 394, 420, 427, 439, 459, 495, 569, 593, 635, 759, 837], "ζ = 1/2": [50, 107, 116, 135, 141, 168, 185, 192, 197, 216, 221, 244, 264, 275, 290, 297, 325, 332, 368, 395, 406, 426, 437, 466, 476, 554, 610, 645, 773, 832]}, "(0, 0, ζ)": {"ζ = 0": [0, 0, 0, 100, 122, 151, 182, 199, 208, 223, 223, 228, 236, 254, 262, 278, 307, 323, 363, 394, 424, 428, 462, 466, 538, 560, 607, 624, 702, 836], "ζ = 1/4*": [60, 65, 103, 134, 153, 162, 179, 181, 190, 201, 212, 224, 252, 258, 268, 298, 313, 340, 357, 391, 413, 419, 461, 476, 539, 555, 592, 622, 720, 831], "ζ = 1/2": [85, 92, 136, 154, 156, 161, 168, 177, 180, 188, 209, 240, 266, 269, 286, 293, 334, 357, 362, 383, 384, 411, 460, 485, 547, 554, 579, 619, 728, 825]}}, "density_of_states": {"bin_width_cm-1": 50, "percent_of_modes": [1, 5, 10, 12, 12, 10, 9, 8, 5, 7, 3, 6, 4, 0, 1, 3, 3], "percent_imaginary": 0.6}, "mean_frequency_cm-1": null, "zero_point_energy_meV_per_atom": null, "vibrational_entropy_J_per_K_mol_atoms": null, "isochoric_heat_capacity_J_per_K_mol_atoms": null}, "ground_state": {"method": "r²SCAN+U", "program": "our DFT code", "energy_above_hull_meV_per_atom": 21, "magnetic_order": "antiferromagnetic"}, "notes_on_the_results": {"notes": ["There are imaginary modes at 1 of the 8 wavevectors that were calculated. The lowest calculated mode is 111i cm⁻¹ at q = (1/2, 1/2, 1/2). It has 64% of its kinetic energy on O and 36% on Ca. O moves furthest. So the crystal would distort at 0 K, unless zero-point motion prevents it. Heat can make such a structure stable, which harmonic phonons can't show.", "The optical frequencies at Γ are without the shift of the longitudinal modes, which takes none above the highest.", "The sums over the modes don't count as values, since they need every mode to be real. With every imaginary mode, which is 0.6% of all, taken as a real one of the same size, the sums over the zone give a mean frequency of 335 cm⁻¹, a zero-point energy of 62.3 meV per atom, and at 298 K an entropy of 20.6 and a heat capacity of 19.7 J/(K·mol of atoms). The lowest gap in the spectrum runs from 645 to 702 cm⁻¹.", "The forces are those of its calculated antiferromagnetic order at 0 K.", "The remaining notes are on the crystal's structure and ground state.", "The crystal lies 21 meV per atom above another structure of this formula, one built by analogy with a form of Ca₂CrTaO₆, in space group P-1 too but with its atoms arranged differently.", "Another structure of this formula, one from the Materials Project in space group P2_1/m, lies 7 meV per atom below the crystal.", "In rougher runs, whose k-points may differ, another magnetic order lies only 0.2 meV per Mn above the one that is given, and has a gap in r²SCAN+U that is about 0.7 eV narrower."]}, "run_times": {"this_property": ["Our DFT code, r²SCAN+U single point, 151 runs (spin-polarised): from 17 s (20 atoms, 108 k-points) to 2.8 min (40 atoms, 54 k-points) on 16 vCPUs, summing to 2.3 h.", "Our DFT code, PBEsol+U single point, 4 runs (20 atoms, spin-polarised): from 11 s (24 k-points, light settings) to 51 s (48 k-points) on 4 vCPUs (Intel Xeon), summing to 2.1 min.", "Our DFT code, PBEsol+U single point (20 atoms, 168 k-points, spin-polarised): 11 s on 16 vCPUs (AMD EPYC).", "Our DFT code, PBEsol+U search for the lowest filling of the orbitals, 2 runs (20 atoms, 12 k-points, spin-polarised, light settings): 8 to 14 s each on 4 vCPUs (Intel Xeon).", "Our DFT code, PBEsol+U relaxation (20 atoms, 48 k-points, spin-polarised, 6 steps): 19 s on 16 vCPUs (Intel Xeon).", "Our DFT code, PBEsol+U single point with band energies, 2 runs (20 atoms, 168 k-points, spin-polarised): 15 s (bands at 7 k-points) and 23 s (bands at 132 k-points) on 16 vCPUs (AMD EPYC).", "Our DFT code, PBEsol+U DFPT permittivity and Born charges with their ground state (20 atoms, 75 k-points, further k-points of its own for the field's response, spin-polarised): 1.8 min on 16 vCPUs (Intel Xeon).", "phonopy, phonon spectrum and thermal properties from given force constants (10 atoms): 7 s on 4 vCPUs (AMD EPYC).", "phonopy, phonon density of states from given force constants (10 atoms): 4 s on 4 vCPUs (AMD EPYC).", "phonopy, phonon dispersion from given force constants (10 atoms): 1 s on 4 vCPUs (AMD EPYC).", "Together these used 38 vCPU-hours."]}}